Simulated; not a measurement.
{"formula": "La2YRhO6", "space_group": "P2_1/c", "property": "point defect", "of": {"defect": "Zr on Y's site"}, "method": {"name": "r²SCAN supercell at one k-point, searched from several starting structures in PBEsol, corrected for its size, and set against HSE06's band edges", "program": "VASP 6.6.1, with our DFT code for the band edges and the permittivity, and pydefect 0.10.1 for the correction"}, "notes": ["Charges from +1 to −3 were calculated, in a supercell of 80 atoms whose images lie 11.4 Å apart. There, at one mean-value k-point, away from Γ, VASP relaxed 21 defect structures with PBEsol, and then, with r²SCAN, the best at each charge that the defect held. A relaxation stops, often at its first step in the second functional, once it is predicted to gain under 4 meV more in the first or 8 meV in the second, and that gain is counted. One that runs out of steps may have up to 50 meV left. The size correction (after Kumagai and Oba) uses a static permittivity of 21 to 23 by axis.", "Each charge's spin was chosen at a k-point that splits degenerate levels, and in PBEsol unless another came close there, so a higher one may be the true one. Only the nearest neighbours are listed, so longer bonds may be left out.", "The remaining notes are on the crystal's structure and ground state.", "In our tests on compounds of Rh, Ir, Pd, Pt or Au with oxygen or a halogen, the gap in r²SCAN was typically 30 to 50% narrower than HSE06's, which may itself be too wide."], "caution": "Some of these results are doubtful; see the notes after them.", "values": {"stable_charges": null, "transition_levels": null, "formation_energy_with_fermi_level_at_valence_band_top_eV": null, "formation_energy_with_fermi_level_in_mid_gap_eV": null}, "structure": {"cell": {"a": 5.712, "b": 5.904, "c": 9.88, "beta": 124.25}, "sites": [["La", "4e", 0.2673, 0.0536, 0.7509], ["Y", "2a", 0, 0, 0], ["Rh", "2d", 0.5, 0, 0.5], ["O", "4e", 0.1536, 0.0382, 0.2612], ["O", "4e", 0.2649, 0.6949, 0.0554], ["O", "4e", 0.3678, 0.2098, 0.0563]], "relaxed_in": "r²SCAN", "starting_structure": "a calculated one from the Alexandria database"}, "ground_state": {"method": "r²SCAN", "program": "our DFT code", "energy_above_hull_meV_per_atom": 32, "magnetic_order": "none"}, "notes_on_the_results": {"notes": ["The band edges are HSE06's, by our DFT code, 3.6 eV apart. Aligned by the mean electrostatic potential, HSE06's valence-band top lies 0.99 eV below r²SCAN's, and its conduction-band bottom 0.57 eV above r²SCAN's, whose gap is 2.07 eV with the supercell's settings. Unless it is said below, a deep level stays put while those edges move, so its depth changes by that edge's shift.", "The defect's levels aren't settled, since at a charge of −3 a run didn't finish or didn't settle.", "The study goes on without counting those runs of the defect, so none of the numbers below is settled. As the Fermi level rises through the gap, the defect's charge goes from +1 to 0, then −2. (+1/0) lies 2.57 eV above the valence-band top and 1.06 eV below the conduction-band bottom. (0/−2) lies 2.66 eV above the valence-band top and 0.97 eV below the conduction-band bottom. It takes more than one electron at once (negative U), and there the charge −1 lies 0.62 eV higher. A missing state could only deepen the donor level.", "At a charge of +1, it has 6 O at 2.11 Å, where Y had 6 O at 2.22 Å. At a charge of 0, with one unpaired electron and 79% of the atoms' spin on one Rh, it has 6 O at 2.02 to 2.12 Å, where Y had 6 O at 2.22 Å. At a charge of −2, with three unpaired electrons and 80% of the atoms' spin on three Rh, it has 6 O at 2.03 to 2.13 Å, where Y had 6 O at 2.22 Å.", "Formation energy, not settled: 0.77 eV with the Fermi level in mid-gap (−1.04 eV at the valence-band top and −0.41 eV at the conduction-band bottom), under the conditions of growth that favour the defect most, with chemical potentials, counted from the elements at 0 K, of −8.04 eV for Zr and −6.94 eV for Y, in equilibrium with elemental Rh, solid La₂O₃ from the Materials Project, solid Y₂O₃ from the Materials Project, solid LaRhO₃ from the Materials Project and solid La₂Zr₂O₇ from the Materials Project. Where the energy is below zero, the defect would form until it had moved the Fermi level. These energies put the crystal 32 meV per atom above its competing phases of other formulas, so it is taken as level with them, which narrows the chemical potentials' range or fixes them.", "At a charge of 0 the defect can capture a hole from the valence-band top, which frees 2.57 eV. Its luminescence isn't settled, since its levels aren't, so these numbers are only for information. The atoms then move, by 2.4 amu^½ Å in mass-weighted distance, and give 1.11 eV to phonons, so the emission peaks at 1.46 eV. Of that relaxation, 0.20 eV is the correction for the cell's size, mostly for the ions' polarisation beyond it. The motion and its forces are only those within the cell. By the forces that set off that motion, the phonons' mean energy is 55 meV, and so the Huang–Rhys factor is 20. That makes the band 0.58 eV wide at half its height in the cold, and 0.66 eV at 300 K. The two states' parabolas cross 0.48 eV up, which is the classical barrier to capture without light. Any error in HSE06's gap passes into these energies.", "At a charge of −3 at least one starting structure didn't settle, or rearranged the whole cell, and is left out. Where Zr has a partly filled d or f shell, its levels are less sure, since r²SCAN misplaces such a shell. At a charge of −1 the extra electrons spread widely from each of the search's usual starting structures that settled in PBEsol, whose conduction band lies too low. So four distorted starting structures were relaxed again at a k-point where that band lies 0.23 eV higher. The lowest structure that kept those electrons localised was relaxed in r²SCAN at the usual k-point, and kept them there too."], "on_the_method": {"known_error": "Twenty donors' levels were 0.15 eV from measured ones on average, but the seven deeper than 0.1 eV were 0.4 off and the worst 1.4; formation energies were 0.5 eV off for Schottky and Frenkel pairs, nearly all in halides, and a like calculation of neutral oxygen vacancies was 0.8 eV off."}}, "run_times": {"this_property": ["Our DFT code, r²SCAN single point (20 atoms, 36 k-points): 19 s on 4 vCPUs (Intel Xeon).", "Our DFT code, HSE06 single point with band energies (20 atoms, 36 k-points, bands at 6 k-points): 3.5 min on 16 vCPUs (Intel Xeon).", "Our DFT code, r²SCAN single point with band energies (20 atoms, 80 k-points, bands at 4 k-points): 24 s on 4 vCPUs (Intel Xeon).", "Our DFT code, r²SCAN DFPT Γ-point phonons, permittivity and Born charges with their ground state (20 atoms, 60 k-points, further k-points of its own for the field's response): 96 s on 16 vCPUs (Intel Xeon).", "pydefect, finite-size charge corrections, 25 runs: 2 to 3 s each on 4 vCPUs, summing to 57 s.", "Its runs, timed or not, include those on the perfect crystal, and any on an element, but not those behind its hull of competing phases."]}}